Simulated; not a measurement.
{"formula": "TiSnO3", "space_group": "R-3", "property": "point defect", "of": {"defect": "Sb on Sn's site"}, "method": {"name": "HSE06 supercell at one k-point, with the atoms held where r²SCAN+rVV10 left them after a search in PBEsol, and corrected for its size", "program": "VASP 6.6.1, with our DFT code for the band gap and the permittivities, and pydefect 0.10.1 for the correction"}, "notes": ["Charges from +1 to −1 were calculated, in a supercell of 60 atoms whose images lie 10.1 Å apart. There, at one mean-value k-point, away from Γ, VASP relaxed seven defect structures with PBEsol, and then, with r²SCAN+rVV10, the best at each charge that the defect held. A relaxation stops, often at its first step in the second functional, once it is predicted to gain under 4 meV more in the first or 8 meV in the second, and that gain is counted. One that runs out of steps may have up to 50 meV left. The size correction (after Kumagai and Oba) uses a static permittivity of 10 to 30 by axis.", "VASP then ran HSE06 on three of the defect's structures and on the perfect cell, with the atoms held. Those are the states that were stable in r²SCAN or might become so, and the hybrid hasn't tested any other charge. The valence-band top is the perfect cell's highest level, moved by r²SCAN's step from its k-point to the true top, and the gap of 1.9 eV is HSE06's by our DFT code. These values leave out spin–orbit coupling, which hardly changes the ground state's gap.", "Only the nearest neighbours are listed, so longer bonds may be left out.", "The remaining notes are on the crystal's structure and ground state.", "The gap in r²SCAN+rVV10 is typically 20 to 30% too narrow, by our tests."], "caution": "Some of these results are doubtful; see the notes after them.", "values": {"host_band_gap_eV": 1.89, "stable_charges": [1, 0], "further_charges_may_be_stable": true, "transition_levels": [{"charges": "+1/0", "above_valence_band_eV": 1.36, "below_conduction_band_eV": 0.53}]}, "structure": {"cell": {"a": 5.061, "c": 20.541}, "sites": [["Ti", "6c", 0, 0, 0.1701], ["Sn", "6c", 0, 0, 0.393], ["O", "18f", 0.0012, 0.3554, 0.5519]], "relaxed_in": "r²SCAN+rVV10", "starting_structure": "a calculated one from the Materials Project"}, "ground_state": {"method": "r²SCAN+rVV10", "program": "our DFT code", "energy_above_hull_meV_per_atom": 27, "magnetic_order": "none"}, "notes_on_the_results": {"notes": ["As the Fermi level rises through the gap, the defect's charge goes from +1 to 0. (+1/0) lies 1.36 eV above the valence-band top and 0.53 eV below the conduction-band bottom. No negative state was found to be stable in the gap (but no starting structure put a second electron into the first one's distortion).", "Counting from the valence-band top, the study from r²SCAN+rVV10's energies, in the same gap, has (+1/0) at 1.36 eV. That study's energy at a charge of 0 isn't plain r²SCAN's, whose self-interaction tends to spread a carrier. The trapped electron's energy is taken from its orbital, as calculated in the same structure without that carrier.", "At a charge of +1, it has 3 O at 1.99 Å, where Sn had 3 O at 2.12 Å. At a charge of 0, with one unpaired electron and 85% of the atoms' spin on two Ti, it has 3 O at 1.99 Å, where Sn had 3 O at 2.12 Å.", "With self-interaction taken out, the study in r²SCAN traps an electron 0.53 eV from the conduction-band bottom, at a charge of 0. Methods can differ by half an eV or more on such a carrier, even on one structure.", "At a charge of −1 the extra electrons spread widely from each of the search's usual starting structures that settled in PBEsol, whose conduction band lies too low. So two distorted starting structures were relaxed again at a k-point where that band lies 0.16 eV higher. None gave a settled structure with those electrons localised in the gap. A DX centre isn't ruled out."], "on_the_method": {"known_error": "Twenty donors' levels were 0.13 eV from measured ones on average, but the eight deeper than 0.1 eV were 0.3 off and the worst 1.2."}}, "run_times": {"this_property": ["Our DFT code, r²SCAN single point, 2 runs (10 atoms): 6 s (81 k-points) and 10 s (256 k-points) on 4 vCPUs (AMD EPYC).", "Our DFT code, r²SCAN single point with band energies, 3 runs (10 atoms, 81 k-points): from 8 s (bands at 33 k-points) to 10 s (bands at 69 k-points) on 4 vCPUs (AMD EPYC), summing to 26 s.", "Our DFT code, HSE06 single point with band energies (10 atoms, 108 k-points, bands at 2 k-points): 52 s on 16 vCPUs (Intel Xeon).", "Our DFT code, r²SCAN single point with band energies (10 atoms, 196 k-points, bands at 4 k-points): 5 s on 4 vCPUs (AMD EPYC 9R45).", "Our DFT code, r²SCAN DFPT Γ-point phonons, permittivity and Born charges with their ground state (10 atoms, 108 k-points, further k-points of its own for the field's response): 67 s on 4 vCPUs (Intel Xeon 6975P-C).", "pydefect, finite-size charge corrections, 16 runs: 2 to 4 s each on 4 vCPUs, summing to 36 s.", "Its runs, timed or not, include those on the perfect crystal, and the semilocal search for the defect's structures."]}}